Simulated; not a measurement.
{"formula": "TiAsTe4", "space_group": "C2/m", "property": "electric field gradients and quadrupole couplings", "method": {"name": "r²SCAN+rVV10", "program": "dft", "known_error": "In our tests on 74 crystals, 83 quadrupole couplings of various elements lay typically 10% from the measured ones, and within 25% four times in five, though small ones can be far off."}, "notes": ["The gradients are for atoms at rest. Vzz is the tensor's principal value of largest size. A coupling is the size of eQVzz/h, for the isotope's tabulated quadrupole moment Q (Stone, IAEA, INDC(NDS)-0833, 2021). A site's number counts its element's sites in the structure's order.", "Spin–orbit coupling is left out, which can move the gradients at and beside Te. In our tests it moved some heavy elements' by next to nothing, and Bi's in Bi₂Se₃ by over half."], "caution": "Some of these results are doubtful; see the notes after them.", "structure": {"cell": {"a": 14.138, "b": 3.784, "c": 7.152, "beta": 118.39}, "sites": [["Ti", "2a", 0, 0, 0], ["As", "2d", 0, 0.5, 0.5], ["Te", "4i", 0.1332, 0, 0.8139], ["Te", "4i", 0.3715, 0, 0.7096]], "relaxed_in": "r²SCAN+rVV10", "starting_structure": "a calculated one from the Alexandria database"}, "values": {"sites": {"Ti": {"Vzz_1e21_V_per_m2": -1.56, "asymmetry": 0.99, "isotope": "49Ti", "quadrupole_coupling_size_MHz": 9.31, "highest_NQR_line_MHz": 1.79}, "As": {"Vzz_1e21_V_per_m2": -4.0, "asymmetry": 0.98, "isotope": "75As", "quadrupole_coupling_size_MHz": 30.1, "highest_NQR_line_MHz": 17.3}, "Te1": {"Vzz_1e21_V_per_m2": -35.1, "asymmetry": 0.35}, "Te2": {"Vzz_1e21_V_per_m2": 22.3, "asymmetry": 0.68}}}, "ground_state": {"method": "r²SCAN+rVV10", "program": "dft", "energy_above_hull_meV_per_atom": 58, "magnetic_order": "none"}, "notes_on_the_results": {"notes": ["By Löwdin's projections, As's p orbital along the axis of Vzz holds 1.05 electrons, and the two across it 0.99 each on average. These counts move charge from anions to cations, so they compare only between sites with like neighbours, and to about 0.03 electron. In our tests an imbalance of under 0.2 electron followed the gradient poorly.", "At Ti, Te1 and Te2, a coarser mesh of k-points may change the gradient by up to a quarter, or by 0.04 × 10²¹ V/m² where it is small.", "Where the asymmetry is near 1, Vzz's sign and axis say little."]}, "run_times": {"this_property": ["r²SCAN+rVV10 single point with electric field gradients, 2 runs (6 atoms): 14 s (1,152 k-points) and 19 s (2,592 k-points) on 16 vCPUs (AMD EPYC).", "r²SCAN+rVV10 single point (6 atoms, 512 k-points): 10 s on 16 vCPUs (AMD EPYC).", "Together these used 11 vCPU-minutes."]}}